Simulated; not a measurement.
{"formula": "Ta2Fe3Si", "space_group": "P6_3/mmc", "property": "electric field gradients and quadrupole couplings", "method": {"name": "r²SCAN", "program": "dft", "known_error": "In our tests on 74 crystals, none a known magnet or with a U, 83 quadrupole couplings lay typically 10% from the measured ones, but small ones can be far off, and in four salts with nearly degenerate d orbitals Fe's Mössbauer splittings were mostly 1.6 to 3 times too large."}, "notes": ["The gradients are for atoms at rest. Vzz is the tensor's principal value of largest size. A coupling is the size of eQVzz/h, for the isotope's tabulated quadrupole moment Q (Stone, IAEA, INDC(NDS)-0833, 2021).", "Spin–orbit coupling is left out, which can move the gradients at and beside Ta. In our tests it moved some heavy elements' by next to nothing, and Bi's in Bi₂Se₃ by over half.", "The gradients are those of the magnetic state, whose order, uneven filling of the orbitals or slight distortion can give a site a gradient or an asymmetry that the structure's symmetry forbids. Where it makes a site's atoms differ, the largest is given. An NQR line leaves out the hyperfine field of that order, which would split it.", "The remaining notes are on the crystal's structure and ground state.", "r²SCAN can give a metal moments that are too large, or that the real one lacks, and can choose the wrong order."], "caution": "Some of these results are doubtful; see the notes after them.", "structure": {"cell": {"a": 4.802, "c": 7.917}, "sites": [["Ta", "4f", "1/3", "2/3", 0.0625], ["Fe", "6h", 0.8298, 0.6596, 0.25], ["Si", "2a", 0, 0, 0]], "relaxed_in": "r²SCAN", "starting_structure": "a calculated one from the Open Quantum Materials Database"}, "values": {"sites": {"Ta": {"Vzz_1e21_V_per_m2": -9.5, "asymmetry": 0.0, "Vzz_axis": "along c (towards a neighbouring Ta)", "isotope": "181Ta", "quadrupole_coupling_size_MHz": 728, "highest_NQR_line_MHz": 156}, "Fe": {"Vzz_1e21_V_per_m2": -2.66, "asymmetry": 0.85}, "Si": {"Vzz_1e21_V_per_m2": -1.88, "asymmetry": 0.0}}}, "ground_state": {"method": "r²SCAN", "program": "dft", "energy_above_hull_meV_per_atom": 0, "magnetic_order": "antiferromagnetic"}, "notes_on_the_results": {"notes": ["By Löwdin's projections, Ta's d orbitals hold 4.19 electrons, and dxy + dx²−y² − (dxz + dyz)/2 − dz² is +0.02, with z along the axis of Vzz. These counts move charge from anions to cations, so they compare only between sites with like neighbours, and to about 0.03 electron. A positive imbalance makes Vzz more positive, but uneven p orbitals, which aren't counted, often outweigh it.", "At Fe and Si, a coarser mesh of k-points may change the gradient by up to a quarter, or by 0.04 × 10²¹ V/m² where it is small.", "Where the asymmetry is near 1, Vzz's sign and axis say little."]}, "run_times": {"this_property": ["r²SCAN single point with electric field gradients, 2 runs (12 atoms, spin-polarised): 35 s (700 k-points) and 52 s (1,352 k-points) on 16 vCPUs (AMD EPYC).", "r²SCAN single point (12 atoms, 700 k-points, spin-polarised): 38 s on 16 vCPUs (AMD EPYC).", "Together these used 33 vCPU-minutes."]}}